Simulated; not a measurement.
{"material": "amorphous Si₁₀As₅Te₅₀S₃₅", "nominal_atomic_percent": {"As": 5.0, "S": 35.0, "Si": 10.0, "Te": 50.0}, "how_its_cells_were_made": "A learned potential (a NEP) cooled 6 melts of about 100 atoms (starting temperature 1200 K) at 0.7 K/ps, under 0.3 GPa, and another, PET-MAD, annealed them. VASP, in r²SCAN+rVV10 without spin, then relaxed each glass's atoms and volume at 0 K. The melts were cooled under a load, which was chosen to bring six trial glasses near their measured densities. So fast a quench leaves more disorder than a real glass has, and the composition may really crystallise or unmix.", "caution": "Some of these results are doubtful; see the notes after them.", "cell": "Number 2 of 6. One cell's values scatter about the glass's.", "atoms_in_the_cell": {"As": 6, "S": 35, "Si": 10, "Te": 50}, "structure": {"method": "A learned potential's quench, last relaxed in r²SCAN+rVV10 by our DFT code.", "cubic_cell_side_angstrom": 14.778, "positions_angstrom": {"As": [[7.45, 12.48, 0.1], [13.96, 6.64, 6.16], [7.26, 12.2, 3.36], [13.29, 9.24, 12.35], [11.39, 12.0, 6.58], [3.35, 0.72, 13.01]], "S": [[1.66, 12.76, 11.04], [0.96, 0.21, 8.47], [6.41, 13.14, 10.5], [1.26, 12.89, 0.82], [1.13, 11.26, 8.24], [4.46, 13.32, 2.27], [14.74, 2.94, 6.33], [12.32, 7.44, 11.34], [0.23, 7.39, 4.28], [4.1, 13.4, 13.49], [8.68, 13.61, 13.28], [11.84, 7.45, 5.61], [2.18, 9.42, 11.21], [9.18, 5.01, 7.68], [2.9, 1.09, 0.47], [14.11, 8.3, 7.77], [8.99, 11.41, 1.26], [13.07, 10.79, 5.55], [8.64, 11.15, 4.83], [3.71, 10.51, 0.23], [0.21, 9.62, 0.62], [2.51, 10.55, 3.22], [12.63, 13.29, 7.94], [8.55, 13.42, 7.61], [3.79, 13.52, 8.04], [5.94, 12.99, 5.22], [13.57, 10.61, 10.55], [9.17, 11.42, 10.49], [6.05, 10.28, 2.87], [3.63, 2.3, 7.31], [6.77, 10.72, 7.85], [10.89, 10.06, 7.85], [6.84, 10.95, 13.23], [2.26, 0.22, 5.13], [14.28, 3.53, 8.19]], "Si": [[2.71, 0.41, 7.21], [7.43, 12.07, 6.33], [1.89, 13.12, 8.95], [4.29, 11.17, 2.2], [3.2, 13.77, 0.6], [1.82, 10.86, 1.2], [12.44, 9.13, 6.77], [0.9, 10.86, 10.34], [7.8, 12.29, 11.9], [7.71, 12.16, 9.12]], "Te": [[5.84, 6.63, 8.79], [12.94, 3.77, 4.69], [12.98, 4.02, 11.58], [1.99, 5.85, 7.96], [7.07, 2.01, 9.27], [13.55, 0.2, 2.56], [0.17, 3.56, 2.82], [0.77, 13.1, 5.15], [5.62, 1.98, 12.6], [13.15, 14.38, 5.74], [12.57, 12.84, 14.05], [5.49, 4.15, 1.81], [8.14, 1.7, 0.34], [8.66, 8.71, 0.22], [8.57, 6.64, 3.85], [1.82, 5.54, 4.05], [4.39, 2.34, 9.9], [9.87, 7.62, 11.16], [13.79, 10.16, 2.72], [8.22, 4.75, 9.85], [3.59, 8.09, 7.73], [10.02, 0.72, 11.04], [2.52, 5.37, 10.68], [13.66, 1.72, 13.03], [9.57, 14.77, 4.19], [4.27, 3.34, 4.22], [10.3, 8.23, 2.4], [12.17, 2.26, 9.06], [11.54, 4.22, 1.82], [4.33, 7.47, 4.94], [11.64, 4.78, 7.94], [12.29, 12.49, 2.16], [5.16, 7.87, 12.81], [9.08, 6.31, 13.52], [12.73, 14.56, 11.33], [2.81, 6.89, 0.11], [5.74, 5.15, 5.75], [6.72, 8.49, 10.61], [3.39, 4.5, 13.64], [0.95, 7.33, 11.98], [12.54, 6.57, 0.68], [11.22, 10.52, 13.5], [10.67, 0.82, 1.83], [9.8, 2.58, 13.09], [6.14, 5.28, 13.12], [6.74, 2.15, 6.45], [14.33, 5.04, 13.89], [9.43, 2.3, 5.75], [5.08, 6.85, 1.91], [8.7, 4.48, 2.02]]}}, "density": {"method": "The volume that VASP's r²SCAN+rVV10 gave after the learned potential's quench.", "known_error": "It was about 4% under the measured density in 32 chalcogenide glasses and films.", "g_per_cm3": 4.24}, "thermal_conductivity": {"method": "Calculated by the harmonic theory of Allen and Feldman, in r²SCAN+rVV10 without spin, by our plane-wave PAW DFT code. That relaxed the cell's atoms again at its volume, to 0.003 eV/Å, and found its force constants by perturbation theory, at 300 eV and Γ. They were interpolated to 4×4×4 wavevectors, with the long-ranged forces of the Born charges. A mode's diffusivity sums its couplings to the others by the heat flux, and we gave that sum's delta function a Gaussian's standard deviation of 0.4 meV, which is four spacings of the lower half of the modes. The modes have Bose–Einstein statistics, and the structure is frozen at every temperature. Anharmonicity, the long free paths of sound waves, any electrons' heat and a film's interfaces are left out.", "known_error": "It usually reads low, and it failed its check on changes. For about 35 chalcogenide glasses and films at room temperature, it gave a median of about 0.75 of the measured value, and 0.6 to 1.15 for eight in ten. Most bulk selenides read about 0.7, as did Ge₂Sb₂Te₅, the best-measured film, while one laboratory's films and two Te-rich glasses mostly read high. It followed the changes among bulk Ge–Ga–Se glasses, but among like tellurides it did worse than assuming none. Other temperatures are unchecked, and many such glasses soften or crystallise below 600 K.", "at_300_k_w_per_m_k": 0.143, "along_x_y_and_z_at_300_k_w_per_m_k": [0.12, 0.107, 0.202], "by_temperature_w_per_m_k": {"100 K": 0.129, "150 K": 0.137, "200 K": 0.14, "250 K": 0.142, "300 K": 0.143, "400 K": 0.144, "500 K": 0.145, "600 K": 0.145}}, "dielectric_response": {"method": "Perturbation theory in r²SCAN+rVV10 by our DFT code, on one shifted k-point, with the ions' part from the harmonic modes at Γ. One soft mode can dominate that part in a cell.", "known_error": "These weren't checked against measurements, and defect levels in a quenched cell's gap can inflate them. In 99 chalcogenide cells the electronic constant was a median 6% above that of a method in VASP, and the static one 9%. In this cell, the program warned that the k-points may be too few for this response.", "electronic_dielectric_constant": 10.8, "static_dielectric_constant": 23.8, "mean_born_charges_e": {"As": 2.34, "S": -1.64, "Si": 2.79, "Te": 0.31}}, "notes_on_the_results": {"caution": ["Some or all of this glass's cells have partly unmixed, into domains about as wide as a cell. So the values can depend on the cell's size, and needn't be a uniform glass's. "]}, "run_times": ["r²SCAN+rVV10 relaxation, perturbation theory with a field and Allen–Feldman sums in our DFT code (101 atoms): 1,149 s on 16 vCPUs (AMD EPYC)."]}